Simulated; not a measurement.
{"formula": "Cs2Cu3HfF12", "space_group": "R-3m", "property": "infrared spectrum", "method": {"name": "r²SCAN, from the harmonic vibrations at Γ and the Born charges, with those charges from Berry phases, and with the electronic permittivity in HSE06", "program": "dft", "known_error": "In our tests of r²SCAN on 200 measured infrared and Raman lines of 41 crystals, half of the frequencies were within 1.6% and nine in ten within 7%, soft ones worst, but no intensity was compared with a measurement; none of those tests was on a magnet."}, "notes": ["In our tests HSE06's electronic permittivity was 5% below the measured one in MnO, and 7 to 25% below PBEsol+U's in four oxides.", "By symmetry, the optical modes are 5A1g + 7Eg, seen in Raman spectra alone; 7A2u + 10Eu, seen in infrared spectra alone; and 3A1u + 2A2g, seen in neither.", "Only a few kinds of bond are examined in naming a mode's motion, so it may also stretch others.", "The magnetic order has less symmetry than the atoms, and the modes are averaged over its domains, so any splitting that it causes is left out.", "The lines are at their harmonic, transverse frequencies. Stability away from Γ wasn't calculated. Intensities are areas, averaged over directions and for a mole of the formula as it's written. A relative one has the largest as 100, and is null where symmetry forbids the line. Brackets give the direction of the field that is absorbed. Only the main shares of the kinetic energy are given.", "The values leave out spin–orbit coupling.", "The remaining notes are on the crystal's structure and ground state.", "r²SCAN can choose the wrong magnetic order, or give one to a crystal that really has none."], "caution": "Some of these results are doubtful; see the notes after them.", "structure": {"cell": {"a": 7.13, "c": 20.55}, "sites": [["Cs", "6c", 0, 0, 0.3955], ["Cu", "9d", 0.5, 0, 0.5], ["Hf", "3a", 0, 0, 0], ["F", "18h", 0.1299, 0.8701, 0.1806], ["F", "18h", 0.1348, 0.8652, 0.9458]], "relaxed_in": "r²SCAN", "starting_structure": "a calculated one from the Materials Cloud three-dimensional crystals database, as copied in the data set Massive Atomic Diversity"}, "values": {"infrared_active_lines": 17, "strongest_line_cm-1": 540, "its_intensity_km_per_mol": 1026, "total_intensity_km_per_mol": 3873, "highest_polar_longitudinal_frequency_cm-1": 595, "lines": [{"frequency_cm-1": 37, "symmetry": "A2g", "relative_intensity": null, "raman_active": false, "kinetic_energy": "F 100%"}, {"frequency_cm-1": 38, "symmetry": "Eu (⊥ c)", "relative_intensity": 11, "raman_active": false, "kinetic_energy": "Cs 63%, F 20%"}, {"frequency_cm-1": 38, "symmetry": "A2u (∥ c)", "relative_intensity": 4, "raman_active": false, "kinetic_energy": "Cs 69%"}, {"frequency_cm-1": 40, "symmetry": "Eg", "relative_intensity": null, "raman_active": true, "kinetic_energy": "Cs 98%"}, {"frequency_cm-1": 52, "symmetry": "A1g", "relative_intensity": null, "raman_active": true, "kinetic_energy": "Cs 99%"}, {"frequency_cm-1": 64, "symmetry": "Eu (⊥ c)", "relative_intensity": 0, "raman_active": false, "kinetic_energy": "Cu 36%, F 35%, Hf 25%"}, {"frequency_cm-1": 79, "symmetry": "Eg", "relative_intensity": null, "raman_active": true, "kinetic_energy": "F 99%"}, {"frequency_cm-1": 97, "symmetry": "Eu (⊥ c)", "relative_intensity": 0, "raman_active": false, "kinetic_energy": "F 58%, Cu 41%"}, {"frequency_cm-1": 109, "symmetry": "Eg", "relative_intensity": null, "raman_active": true, "kinetic_energy": "F 100%"}, {"frequency_cm-1": 123, "symmetry": "A1u", "relative_intensity": null, "raman_active": false, "kinetic_energy": "F 96%"}, {"frequency_cm-1": 124, "symmetry": "A2u (∥ c)", "relative_intensity": 0, "raman_active": false, "kinetic_energy": "Hf 43%, Cu 29%, F 28%"}, {"frequency_cm-1": 126, "symmetry": "Eu (⊥ c)", "relative_intensity": 8, "raman_active": false, "kinetic_energy": "F 64%, Cu 32%"}, {"frequency_cm-1": 131, "symmetry": "A1g", "relative_intensity": null, "raman_active": true, "kinetic_energy": "F 99%"}, {"frequency_cm-1": 153, "symmetry": "A2u (∥ c)", "relative_intensity": 51, "raman_active": false, "kinetic_energy": "F 64%, Cu 29%"}, {"frequency_cm-1": 165, "symmetry": "Eu (⊥ c)", "relative_intensity": 5, "raman_active": false, "kinetic_energy": "F 67%, Cu 32%"}, {"frequency_cm-1": 167, "symmetry": "A1u", "relative_intensity": null, "raman_active": false, "kinetic_energy": "Cu 78%, F 22%"}, {"frequency_cm-1": 201, "symmetry": "Eu (⊥ c)", "relative_intensity": 5, "raman_active": false, "kinetic_energy": "F 61%, Cu 39%"}, {"frequency_cm-1": 210, "symmetry": "Eg", "relative_intensity": null, "raman_active": true, "kinetic_energy": "F 100%"}, {"frequency_cm-1": 216, "symmetry": "A2u (∥ c)", "relative_intensity": 3, "raman_active": false, "kinetic_energy": "F 84%"}, {"frequency_cm-1": 218, "symmetry": "Eu (⊥ c)", "relative_intensity": 13, "raman_active": false, "kinetic_energy": "F 68%, Hf 21%"}, {"frequency_cm-1": 237, "symmetry": "Eg", "relative_intensity": null, "raman_active": true, "kinetic_energy": "F 100%"}, {"frequency_cm-1": 251, "symmetry": "A1g", "relative_intensity": null, "raman_active": true, "kinetic_energy": "F 100%"}, {"frequency_cm-1": 268, "symmetry": "A2u (∥ c)", "relative_intensity": 0, "raman_active": false, "kinetic_energy": "F 67%, Cu 32%"}, {"frequency_cm-1": 329, "symmetry": "A1g", "relative_intensity": null, "raman_active": true, "kinetic_energy": "F 100%"}, {"frequency_cm-1": 351, "symmetry": "A2u (∥ c)", "relative_intensity": 10, "raman_active": false, "kinetic_energy": "Cu 65%, F 35%", "motion": "stretches Cu–F"}, {"frequency_cm-1": 358, "symmetry": "A2g", "relative_intensity": null, "raman_active": false, "kinetic_energy": "F 100%", "motion": "stretches Cu–F"}, {"frequency_cm-1": 393, "symmetry": "Eu (⊥ c)", "relative_intensity": 33, "raman_active": false, "kinetic_energy": "Cu 63%, F 37%", "motion": "stretches Cu–F"}, {"frequency_cm-1": 475, "symmetry": "Eu (⊥ c)", "relative_intensity": 93, "raman_active": false, "kinetic_energy": "F 84%", "motion": "stretches Hf–F"}, {"frequency_cm-1": 475, "symmetry": "A2u (∥ c)", "relative_intensity": 42, "raman_active": false, "kinetic_energy": "F 84%", "motion": "stretches Hf–F"}, {"frequency_cm-1": 477, "symmetry": "Eg", "relative_intensity": null, "raman_active": true, "kinetic_energy": "F 100%", "motion": "stretches Hf–F"}, {"frequency_cm-1": 540, "symmetry": "Eu (⊥ c)", "relative_intensity": 100, "raman_active": false, "kinetic_energy": "F 80%, Cu 20%", "motion": "stretches Cu–F"}, {"frequency_cm-1": 555, "symmetry": "Eg", "relative_intensity": null, "raman_active": true, "kinetic_energy": "F 100%", "motion": "stretches Cu–F"}, {"frequency_cm-1": 571, "symmetry": "A1u", "relative_intensity": null, "raman_active": false, "kinetic_energy": "F 83%, Cu 17%", "motion": "stretches Cu–F"}, {"frequency_cm-1": 590, "symmetry": "A1g", "relative_intensity": null, "raman_active": true, "kinetic_energy": "F 100%", "motion": "stretches Hf–F"}]}, "ground_state": {"method": "r²SCAN", "program": "dft", "energy_above_hull_meV_per_atom": 1, "magnetic_order": "ferrimagnetic", "kind_of_order_is_decided_in_this_method": false}, "notes_on_the_results": {"notes": ["The second strongest line, at 475 cm⁻¹, is 93% as strong as the strongest, so a small error could make them change places.", "The Born charges, as means over directions and each element's atoms, are 1.31 for Cs, 2.14 for Cu, 4.43 for Hf and −1.12 for F. A line's dipole needn't follow from the mean Born charges, since their principal values run from −1.96 to −0.59 for F.", "The remaining notes are on the crystal's structure and ground state.", "The magnetic order is undecided, since the lowest states are too close to rank with confidence.", "The gap depends on the order: in r²SCAN and on the same k-points, another state, with opposed spins and no net moment, has a gap that is 0.17 eV wider.", "A non-collinear magnetic order, of which none was calculated, is likely to be lower.", "In its magnetic order, a distortion shifts atoms by up to 0.02 Å, which is averaged out in the structure that is given.", "Without a U, the gap in r²SCAN of a compound with moments on an open d shell can be several times too narrow."]}, "run_times": {"this_property": ["r²SCAN finite-difference Γ-point phonons with their ground state, 2 runs (18 atoms, spin-polarised): 8.6 min (100 k-points) and 22 min (294 k-points) on 16 vCPUs (AMD EPYC).", "r²SCAN single point with Berry-phase polarisation, 32 runs (18 atoms, 6×6×6 k-mesh, spin-polarised): 34 to 78 s each on 16 vCPUs (AMD EPYC), summing to 31 min.", "HSE06 single point (18 atoms, 3×3×3 k-mesh, spin-polarised): 44 s on 16 vCPUs (AMD EPYC).", "HSE06 DFPT permittivity and Born charges with their ground state (18 atoms, 3×3×3 k-mesh, further k-points of its own for the field's response, spin-polarised): 6.9 min on 32 vCPUs (AMD EPYC).", "Together these used 20 vCPU-hours."]}}